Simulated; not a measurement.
{"formula": "Ag2SnTe3", "space_group": "Fdd2", "property": "Mössbauer parameters", "of": {"nucleus": "119Sn"}, "method": {"name": "r²SCAN+rVV10", "program": "dft", "known_error": "These runs use's own PAW data, which differ from the ground state's."}, "notes": ["The parameters are for atoms at rest. Velocities are for the γ ray of 23.87 keV. The splitting has the sign of eQVzz, for the excited level's tabulated quadrupole moment Q of −132 mb (Stone, IAEA, INDC(NDS)-0833, 2021).", "The isomer shift is against CaSnO₃ or SnO₂, from the density at the nucleus by a straight line that is fitted to the measured shifts of 27 sites. How well it ranks similar crystals hasn't been tested.", "Spin–orbit coupling is left out, which can move the gradients at and beside Sn and Te. In our tests it moved some heavy elements' by next to nothing, and Bi's in Bi₂Se₃ by over half.", "The remaining notes are on the crystal's structure and ground state.", "r²SCAN+rVV10 puts Cu's and Ag's filled d levels too high, so such a compound's gap is typically 0.6 to 1.1 eV too narrow, and can close."], "values": {"sites": {"Sn": {"isomer_shift_mm_per_s": 2.03, "quadrupole_splitting_mm_per_s": 0.91, "Vzz_1e21_V_per_m2": -10.2, "asymmetry": 0.69, "Vzz_axis": "at 30° to its shortest bond (to Te)"}}}, "structure": {"cell": {"a": 9.09, "b": 27.356, "c": 12.682}, "sites": [["Ag", "8a", 0, 0, 0], ["Ag", "8a", 0, 0, 0.4868], ["Ag", "16b", 0.0185, 0.1726, 0.4916], ["Sn", "16b", 0.0143, 0.3342, 0.4931], ["Te", "16b", 0.003, 0.0812, 0.8624], ["Te", "16b", -0.0007, 0.4137, 0.8784], ["Te", "16b", 0.0053, 0.2467, 0.8659]], "relaxed_in": "r²SCAN+rVV10", "starting_structure": "a calculated one from the Alexandria database"}, "ground_state": {"method": "r²SCAN+rVV10", "program": "dft", "energy_above_hull_meV_per_atom": 40, "magnetic_order": "none"}, "notes_on_the_results": {"notes": ["By Löwdin's projections in the DFT code, Sn's valence shell holds 1.43 s and 2.22 p electrons, of which the p orbital along the axis of Vzz holds 0.77 electrons, and the two across it 0.73 each on average. These counts move charge from anions to cations, so they compare only between sites with like neighbours, and to about 0.03 electron. In our tests an imbalance of under 0.2 electron followed the gradient poorly. In a few test crystals an s electron was worth about +3.6 mm/s of shift, and a p electron −0.4."]}, "run_times": {"this_property": ["r²SCAN+rVV10 single point with electric field gradients (24 atoms, 256 k-points): 56 s on 16 vCPUs (Intel Xeon).", "r²SCAN+rVV10 single point with electric field gradients on a coarser k-mesh as a check (24 atoms, 135 k-points): 7.1 min on 4 vCPUs (Intel Xeon).", "r²SCAN+rVV10 single point (24 atoms, 48 k-points): 52 s on 16 vCPUs (AMD EPYC).", "Together these used 57 vCPU-minutes."]}}